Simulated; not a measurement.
{"material": "amorphous SiO₂/largely crystalline HfO₂ with an oxide layer of 50% Ba and 50% Mg", "family": "dipole layers between amorphous silica and largely crystalline hafnia", "design": {"dopant": "Ba", "codopant": "Mg", "share": 50}, "added_cations_1e14_per_cm2": {"Ba": 3.63, "Mg": 3.63}, "method": "Learned potentials made this structure. NEP89 quenched the two films, and PET-MAD relaxed them, and then, with every mass set to 25 u, melted the middle of the stack at 5000 K, held it at 3200 K for 4.5 ps, cooled it to 1400 K in 9 ps and then to 100 K, and relaxed it. r²SCAN at 500 eV (PAW, Γ point, dipole correction) then relaxed it for up to 12 steps, towards 0.12 eV/Å. Atoms tagged 0 stayed where the potentials put them, and those tagged 2 moved as one body. The undoped stacks' and crystalline oxides' values were calculated beforehand in the DFT code, with the same PAW files. A threshold shift is the vacuum step of a blank, which is the same stack with a layer of HfO₂, less this stack's.", "check_against_measurements": "This method missed its check: for six elements, differences between mean shifts were 0.32 V off, where 0.25 was allowed and predicting no change gives 0.44. That supports a large change's direction, and not its size. The other quantities are unchecked. No measured shift was compared for Ba.", "limits": "There is no silicon channel, gate metal or fixed charge, and the layer was put at the interface by hand. The potentials have no explicit long-range electrostatics. PET-MAD's energies favour large dipoles more than r²SCAN's do, so it probably exaggerates differences between layers. The slab's free faces can set its gap. The melt's height is fixed by an assumed volume for each oxide, which the added thickness mostly repeats.", "note": "This is one small glass. Its step scatters from glass to glass by 0.6 to 1.2 V, depending on the layer, so only the mean of many is a prediction. A state's shares are as the DFT code divides it among the atoms, and another division would give other shares.", "zero_of_the_shifts": "The blank only adds HfO₂ to HfO₂, which should shift nothing, yet its vacuum step lies 0.26 ± 0.05 V from that of the stack with no layer, for an unknown cause. So the zero of these shifts is unsure by about that much, and those from the blank were mostly more negative than the measured ones.", "threshold_shift_of_all_cells_V": {"mean": -0.983, "standard_error": 0.074, "cells": 128, "mean_from_the_stack_with_no_layer": -0.718}, "r2SCAN": {"vacuum_step_hafnia_less_silica_eV": 0.222, "slab_gap_eV": 4.01, "highest_filled_state_shares": {"O": 0.95, "Si": 0.0, "Hf": 0.05, "Ba": 0.0, "Mg": 0.0}, "lowest_empty_state_shares": {"O": 0.67, "Si": 0.16, "Hf": 0.07, "Ba": 0.08, "Mg": 0.02}, "threshold_shift_V": -2.15, "largest_force_left_eV_per_angstrom": 0.078, "dopants": {"Ba": {"effective_coordination_number": 5.6, "oxygen_bond_angstrom": 2.663, "share_of_its_oxygens_on_Si": 0.65, "share_of_its_oxygens_on_Hf": 0.5}, "Mg": {"effective_coordination_number": 4.33, "oxygen_bond_angstrom": 2.035, "share_of_its_oxygens_on_Si": 0.5, "share_of_its_oxygens_on_Hf": 0.61}}, "Si_O_Si_bridges": 42, "oxygens_on_one_Si": 13, "O_O_bonds": 0}, "structure_from_the_learned_potentials": {"cell_angstrom": [10.5, 10.5, 29.0], "elements": "O O O O Si O O Si Si Si O O Si O O O O Si Si O O O O O Si Si O Si O O O O O Si Si Si O Si Si Si Si O O O O O O Si O O O O O O O O O O Si Si Si O O Si O O Si O O O Si O O O O O Hf O O Hf O O O O Hf O O O O O O O Hf O Hf O Hf O O Hf O O Hf Hf Hf Hf O Hf Hf O O Hf O O Hf O O O O O O Hf Hf O Hf O O O O O Hf Hf Hf O O Hf O Hf O O Hf O O O O O Ba Mg O Mg O O Ba Ba Mg Ba O Mg O O", "tags": "1011010000011000100100010110010101111111100011011001010111101110100100012111122221221221111122111222111211122112121221212111211212122222122112221111111111111111", "positions_angstrom": [[8.44, 6.125, 17.863], [8.428, 9.501, 7.537], [1.381, 2.49, 9.618], [5.066, 6.807, 12.328], [6.46, 1.243, 6.061], [9.288, 9.492, 14.598], [7.334, 5.438, 5.778], [0.918, 10.482, 6.575], [5.293, 10.36, 8.306], [8.407, 6.592, 6.236], [3.147, 2.494, 6.144], [8.052, 2.69, 14.451], [0.312, 10.063, 14.49], [2.041, 4.934, 6.114], [6.105, 4.55, 8.028], [6.341, 0.931, 7.653], [5.312, 10.258, 9.917], [0.314, 2.493, 8.388], [7.405, 8.448, 8.233], [1.737, 9.718, 10.335], [0.814, 1.424, 7.298], [8.409, 8.034, 5.406], [5.873, 8.886, 7.844], [1.792, 6.162, 10.883], [0.693, 5.272, 6.982], [6.722, 9.818, 10.776], [7.607, 0.64, 10.564], [3.574, 0.929, 6.189], [9.287, 2.164, 8.781], [5.386, 2.92, 10.069], [3.861, 0.274, 7.665], [3.278, 9.389, 12.309], [2.281, 0.068, 5.677], [0.436, 9.416, 9.364], [2.075, 5.115, 12.121], [0.336, 5.491, 14.413], [4.744, 5.422, 10.077], [0.503, 6.334, 9.744], [8.977, 1.436, 10.229], [6.582, 2.077, 14.17], [1.976, 10.163, 11.91], [7.872, 6.982, 7.728], [10.147, 10.115, 5.626], [5.003, 0.852, 5.391], [6.414, 9.31, 12.212], [0.036, 7.898, 9.782], [0.218, 3.897, 7.647], [6.492, 2.963, 11.328], [0.764, 9.824, 12.945], [9.927, 5.966, 6.211], [1.153, 6.205, 8.21], [6.295, 4.473, 11.991], [7.592, 0.254, 5.4], [9.768, 5.429, 13.221], [3.555, 4.084, 8.155], [8.032, 2.986, 10.852], [10.073, 1.934, 11.426], [6.181, 1.947, 12.559], [1.133, 2.316, 11.202], [6.264, 4.364, 6.396], [4.961, 5.359, 11.734], [9.867, 0.001, 9.81], [9.886, 5.333, 10.184], [4.898, 4.13, 9.068], [2.146, 1.301, 11.907], [6.743, 2.852, 5.946], [3.355, 4.049, 6.529], [3.598, 4.566, 12.195], [0.94, 9.397, 7.779], [4.732, 4.597, 5.84], [8.635, 9.6, 5.928], [7.378, 8.582, 9.856], [4.439, 9.518, 21.794], [8.217, 7.736, 20.037], [1.226, 9.32, 15.642], [2.903, 6.02, 17.303], [7.434, 5.861, 19.596], [7.208, 0.772, 23.553], [1.91, 9.516, 21.587], [0.668, 2.518, 23.176], [7.207, 7.774, 23.565], [6.491, 0.594, 14.88], [7.207, 4.267, 23.56], [4.764, 4.272, 23.602], [3.586, 9.417, 19.021], [4.764, 7.766, 23.605], [4.443, 2.52, 21.788], [0.282, 1.658, 18.94], [3.438, 1.11, 19.807], [8.588, 4.15, 19.9], [0.843, 4.294, 18.563], [9.156, 0.829, 16.94], [5.913, 2.519, 23.182], [9.686, 9.518, 21.796], [0.735, 0.528, 17.251], [6.738, 8.375, 15.281], [5.32, 2.498, 19.498], [4.766, 0.771, 23.605], [7.159, 6.027, 21.604], [5.911, 9.518, 23.185], [7.746, 8.913, 17.541], [1.564, 9.526, 18.264], [8.801, 2.391, 18.815], [0.662, 6.019, 23.178], [2.087, 2.728, 19.116], [1.808, 7.774, 16.999], [8.424, 0.622, 19.916], [3.325, 7.768, 22.073], [5.907, 6.019, 23.185], [2.121, 1.897, 17.216], [7.812, 5.833, 15.351], [8.572, 7.77, 22.087], [0.444, 1.09, 15.037], [7.157, 9.52, 21.6], [4.469, 5.457, 18.455], [4.442, 6.02, 21.785], [10.02, 4.272, 23.607], [3.688, 8.679, 17.171], [1.961, 7.772, 23.551], [5.944, 6.908, 18.68], [9.688, 6.022, 21.792], [10.18, 5.271, 17.256], [7.365, 9.497, 19.454], [3.083, 4.441, 19.956], [3.328, 4.27, 22.07], [0.397, 6.602, 15.641], [4.12, 3.258, 18.113], [1.914, 2.521, 21.587], [0.569, 6.896, 18.269], [1.961, 4.266, 23.544], [6.93, 6.934, 16.698], [3.33, 0.769, 22.071], [8.576, 4.271, 22.085], [10.021, 0.77, 23.605], [9.69, 2.522, 21.793], [0.666, 9.516, 23.177], [5.507, 10.01, 19.168], [8.578, 0.77, 22.082], [1.961, 0.766, 23.541], [8.91, 3.552, 17.113], [7.879, 10.03, 15.884], [1.912, 6.025, 21.592], [10.019, 7.767, 23.609], [7.163, 2.524, 21.598], [0.338, 4.172, 15.396], [5.857, 4.436, 19.701], [4.597, 9.299, 14.346], [9.649, 2.542, 15.493], [1.807, 5.65, 13.632], [7.077, 4.08, 15.878], [5.585, 3.075, 14.932], [1.152, 3.781, 11.917], [7.778, 7.206, 13.129], [3.876, 7.99, 10.278], [1.698, 5.977, 19.623], [3.274, 3.704, 15.618], [3.277, 7.631, 19.84], [9.459, 4.196, 11.668], [5.623, 5.286, 16.775], [6.836, 2.088, 18.403]]}, "structure_after_r2SCAN": {"cell_angstrom": [10.5, 10.5, 29.0], "elements": "O O O O Si O O Si Si Si O O Si O O O O Si Si O O O O O Si Si O Si O O O O O Si Si Si O Si Si Si Si O O O O O O Si O O O O O O O O O O Si Si Si O O Si O O Si O O O Si O O O O O Hf O O Hf O O O O Hf O O O O O O O Hf O Hf O Hf O O Hf O O Hf Hf Hf Hf O Hf Hf O O Hf O O Hf O O O O O O Hf Hf O Hf O O O O O Hf Hf Hf O O Hf O Hf O O Hf O O O O O Ba Mg O Mg O O Ba Ba Mg Ba O Mg O O", "tags": "1011010000011000100100010110010101111111100011011001010111101110100100012111122221221221111122111222111211122112121221212111211212122222122112221111111111111111", "positions_angstrom": [[8.094, 5.998, 17.597], [8.428, 9.501, 7.537], [1.36, 2.471, 9.629], [4.973, 6.702, 12.376], [6.46, 1.243, 6.061], [9.038, 9.366, 14.328], [7.334, 5.438, 5.778], [0.918, 10.482, 6.575], [5.293, 10.36, 8.306], [8.407, 6.592, 6.236], [3.147, 2.494, 6.144], [7.807, 2.631, 14.204], [0.053, 9.96, 14.261], [2.041, 4.934, 6.114], [6.105, 4.55, 8.028], [6.341, 0.931, 7.653], [5.3, 10.284, 9.904], [0.314, 2.493, 8.388], [7.405, 8.448, 8.233], [1.764, 9.679, 10.279], [0.814, 1.424, 7.298], [8.409, 8.034, 5.406], [5.873, 8.886, 7.844], [1.752, 6.143, 10.848], [0.693, 5.272, 6.982], [6.676, 9.795, 10.769], [7.637, 0.552, 10.588], [3.574, 0.929, 6.189], [9.287, 2.164, 8.781], [5.325, 2.863, 9.989], [3.861, 0.274, 7.665], [3.142, 9.326, 12.376], [2.281, 0.068, 5.677], [0.436, 9.397, 9.352], [1.991, 5.091, 12.08], [0.132, 5.455, 14.243], [4.723, 5.392, 10.095], [0.471, 6.328, 9.72], [8.952, 1.405, 10.205], [6.35, 1.979, 13.995], [1.885, 10.107, 11.866], [7.872, 6.982, 7.728], [10.147, 10.115, 5.626], [5.003, 0.852, 5.391], [6.242, 9.241, 12.148], [-0.008, 7.889, 9.76], [0.218, 3.897, 7.647], [6.402, 2.886, 11.257], [0.556, 9.741, 12.729], [9.927, 5.966, 6.211], [1.153, 6.205, 8.21], [6.209, 4.368, 11.968], [7.592, 0.254, 5.4], [9.611, 5.416, 13.022], [3.555, 4.084, 8.155], [7.937, 2.92, 10.772], [10.003, 1.94, 11.41], [5.988, 1.809, 12.385], [1.072, 2.288, 11.207], [6.264, 4.364, 6.396], [4.882, 5.269, 11.756], [9.89, 0.004, 9.788], [9.854, 5.298, 10.09], [4.898, 4.13, 9.068], [2.059, 1.245, 11.91], [6.743, 2.852, 5.946], [3.355, 4.049, 6.529], [3.499, 4.502, 12.179], [0.94, 9.397, 7.779], [4.732, 4.597, 5.84], [8.635, 9.6, 5.928], [7.354, 8.559, 9.851], [4.06, 9.398, 21.505], [7.872, 7.619, 19.757], [0.967, 9.223, 15.408], [2.549, 5.922, 17.057], [7.091, 5.754, 19.322], [6.829, 0.652, 23.265], [1.531, 9.397, 21.299], [0.289, 2.399, 22.887], [6.828, 7.654, 23.276], [6.268, 0.524, 14.743], [6.828, 4.147, 23.271], [4.385, 4.153, 23.313], [3.256, 9.325, 18.812], [4.385, 7.647, 23.316], [4.064, 2.401, 21.5], [-0.033, 1.556, 18.671], [3.084, 0.98, 19.532], [8.241, 4.041, 19.62], [0.496, 4.177, 18.304], [8.862, 0.712, 16.676], [5.534, 2.399, 22.894], [9.307, 9.398, 21.508], [0.434, 0.43, 17.015], [6.438, 8.284, 15.049], [5.009, 2.398, 19.23], [4.387, 0.651, 23.316], [6.78, 5.907, 21.316], [5.532, 9.398, 22.897], [7.46, 8.79, 17.289], [1.245, 9.426, 18.04], [8.481, 2.291, 18.556], [0.283, 5.899, 22.89], [1.768, 2.621, 18.85], [1.468, 7.677, 16.816], [8.069, 0.515, 19.622], [2.946, 7.649, 21.785], [5.528, 5.9, 22.897], [1.825, 1.776, 16.944], [7.507, 5.724, 15.112], [8.193, 7.651, 21.798], [0.157, 0.99, 14.789], [6.778, 9.4, 21.312], [4.12, 5.395, 18.24], [4.062, 5.901, 21.497], [9.641, 4.153, 23.318], [3.37, 8.589, 16.96], [1.582, 7.652, 23.263], [5.61, 6.822, 18.416], [9.309, 5.902, 21.504], [9.848, 5.179, 17.019], [7.027, 9.379, 19.181], [2.727, 4.346, 19.678], [2.948, 4.15, 21.782], [0.074, 6.562, 15.45], [3.786, 3.158, 17.871], [1.535, 2.402, 21.299], [0.205, 6.8, 18.053], [1.582, 4.146, 23.256], [6.592, 6.822, 16.438], [2.95, 0.649, 21.782], [8.196, 4.151, 21.797], [9.642, 0.65, 23.316], [9.311, 2.403, 21.504], [0.287, 9.397, 22.889], [5.179, 9.93, 18.859], [8.199, 0.65, 21.794], [1.582, 0.647, 23.253], [8.617, 3.443, 16.848], [7.642, 9.896, 15.646], [1.532, 5.906, 21.303], [9.64, 7.647, 23.32], [6.784, 2.405, 21.31], [0.091, 4.111, 15.178], [5.504, 4.344, 19.438], [4.237, 9.358, 14.553], [9.392, 2.462, 15.248], [1.65, 5.652, 13.562], [6.791, 3.98, 15.683], [5.323, 2.964, 14.724], [1.084, 3.752, 11.904], [7.609, 7.17, 12.971], [3.943, 7.996, 10.41], [1.319, 5.836, 19.363], [3.019, 3.662, 15.413], [2.948, 7.481, 19.54], [9.333, 4.158, 11.542], [5.261, 5.2, 16.52], [6.515, 2.052, 18.108]]}, "run_times": ["melt and quench of 2 cells with the learned potential PET-MAD, 64 runs (160 atoms): 2,010 to 4,848 s each on 4 vCPUs (AMD EPYC, Intel Xeon).", "r²SCAN relaxation, 128 runs (160 atoms): 110 to 1,041 s each on 16 vCPUs (AMD EPYC, Intel Xeon).", "HSE06 single point, 4 runs (160 atoms): 398 to 559 s each on 16 vCPUs (AMD EPYC)."]}